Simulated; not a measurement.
{"formula": "La2RhAl", "space_group": "Amm2", "property": "Bader charges", "method": {"name": "r²SCAN, with Bader's analysis of the density", "program": "our DFT code", "known_error": "In our tests on over 100 crystals, our DFT code's and VASP's mean charges of an element differed by 0.01 e in the median, and by about 0.3 e at most, in perchlorates, where our DFT code's match a calculation with all the electrons."}, "notes": ["Sites are numbered by element in the order of the structure's list, and are given only where an element's atoms differ by 0.05 e or more.", "A Bader charge is not an oxidation state: in a salt it's usually smaller, and in an alloy it also counts how the atoms share the space.", "Our own script averages the atoms' charges, and gives any maximum of the density on a bond between two like atoms of a non-metal or metalloid to those atoms.", "Electrons between the atoms, as in an electride, count as an atom's unless the density has a maximum there."], "values": {"mean_charges_e": {"La": 1.1, "Rh": -2.06, "Al": -0.14}, "charges_of_unlike_sites_e": {"La1": 1.03, "La2": 1.17}, "mean_basin_volumes_Å3": {"La": 25.9, "Rh": 30.4, "Al": 22.5}}, "structure": {"cell": {"a": 3.974, "b": 4.861, "c": 10.838}, "sites": [["La", "2a", 0, 0, 0], ["La", "2b", 0.5, 0, 0.2979], ["Rh", "2a", 0, 0, 0.751], ["Al", "2b", 0.5, 0, 0.6035]], "relaxed_in": "r²SCAN", "starting_structure": "a calculated one from the Alexandria database"}, "ground_state": {"method": "r²SCAN", "program": "our DFT code", "energy_above_hull_meV_per_atom": 84, "magnetic_order": "none"}, "run_times": {"this_property": ["Our DFT code, r²SCAN single point with Bader charges (4 atoms, 1,944 k-points): 84 s on 4 vCPUs (Intel Xeon)."]}}